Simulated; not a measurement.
{"formula": "C4H7Al3FN2O12P3", "space_group": "P-1", "property": "refractive index and optical absorption", "method": {"name": "r²SCAN+rVV10 by independent particles, moved to HSE06's gap, without excitons, local fields, phonons or spin–orbit coupling", "program": "dft", "known_error": "In our tests on 54 crystals with direct gaps over 1.2 eV, it missed the refractive index measured below the gap by 3% on average, while Abbe numbers were about a quarter too high, and absorption near the edge was often only half the measured."}, "notes": ["The onsets share the error of HSE06's gap. In our tests on 19 crystals other than halides to which it gave over 6 eV, HSE06 missed the measured gap, mostly an edge of absorption, by 0.65 eV on average, and was usually too narrow.", "Coordinates of k are in the reciprocal axes of the conventional cell.", "The remaining notes are on the crystal's structure and ground state.", "The gap in r²SCAN+rVV10 is typically 20 to 30% too narrow, by our tests."], "structure": {"cell": {"a": 9.107, "b": 9.139, "c": 9.237, "alpha": 86.78, "beta": 76.8, "gamma": 89.73}, "sites": [["Al", "2i", 0.1093, 0.3816, 0.156], ["Al", "2i", 0.1293, 0.1525, 0.5763], ["Al", "2i", 0.3652, 0.5637, 0.5839], ["C", "2i", 0.2697, 0.8508, 0.0104], ["C", "2i", 0.2915, 0.9209, 0.1303], ["C", "2i", 0.4854, 0.7761, 0.0575], ["C", "2i", 0.4966, 0.9193, 0.2751], ["P", "2i", 0.1227, 0.8164, 0.5971], ["P", "2i", 0.1256, 0.382, 0.8229], ["P", "2i", 0.3323, 0.3503, 0.3523], ["O", "2i", 0.0121, 0.7454, 0.7329], ["O", "2i", 0.0357, 0.5579, 0.1573], ["O", "2i", 0.0483, 0.8265, 0.4631], ["O", "2i", 0.1424, 0.2502, 0.7271], ["O", "2i", 0.1543, 0.9724, 0.6364], ["O", "2i", 0.1482, 0.3223, 0.9754], ["O", "2i", 0.24, 0.502, 0.7611], ["O", "2i", 0.2651, 0.4633, 0.4626], ["O", "2i", 0.2691, 0.7352, 0.5596], ["O", "2i", 0.2709, 0.1961, 0.4172], ["O", "2i", 0.2827, 0.3789, 0.204], ["O", "2i", 0.4951, 0.6527, 0.6886], ["N", "2i", 0.3916, 0.7613, 0.9676], ["N", "2i", 0.427, 0.8728, 0.1572], ["H", "2i", 0.1795, 0.8571, 0.9526], ["H", "2i", 0.2239, 0.9992, 0.1988], ["H", "2i", 0.4165, 0.703, 0.872], ["H", "2i", 0.3864, 0.1151, 0.7501], ["H", "2i", 0.4374, 0.8677, 0.3814], ["H", "2i", 0.49, 1.0379, 0.279], ["H", "2i", 0.4081, 0.2785, 0.95], ["F", "2i", 0.4842, 0.3952, 0.5867]], "relaxed_in": "r²SCAN+rVV10", "starting_structure": "a measured one from the Crystallography Open Database"}, "values": {"refractive_index_at_long_wavelengths": 1.53, "electronic_permittivity": 2.33, "refractive_index_at_589_nm": 1.54, "refractive_index_at_589_nm_by_polarisation": {"at 42° from b": 1.48, "at 19° from a": 1.56, "at 38° from c": 1.58}, "birefringence_at_long_wavelengths": 0.091, "birefringence_at_589_nm": 0.097, "abbe_number": 61, "onset_of_direct_absorption_at_1_per_μm_eV": 6.26, "onset_above_band_gap_eV": 0.12, "onset_of_direct_absorption_at_10_per_μm_eV": 6.28, "direct_absorption_at_589_nm_per_μm": 0, "efficiency_of_an_ideal_solar_cell_0.5_μm_thick_by_direct_absorption_percent": 0.0}, "ground_state": {"method": "r²SCAN+rVV10", "program": "dft", "energy_above_hull_meV_per_atom": 90, "magnetic_order": "none"}, "notes_on_the_results": {"notes": ["Every transition is moved up by 0.95 eV, which makes the least direct gap 6.14 eV, as in HSE06. That is also its band gap.", "The transition across r²SCAN+rVV10's least direct gap, at the zone-boundary point k = (0, 0.5, 0.5), is forbidden or nearly so: its Kane energy 2|p|²/m is under 0.01 eV. The first transition at that point whose mean Kane energy is 1 eV or more lies 0.21 eV higher.", "Some polarisation reaches 1 per μm at 6.25 eV, and at 7.08 eV all of them do, a spread of 0.83 eV. The first polarisation lies at 18° from a and the last at 43° from a, 52° apart.", "Up to 13 eV, the mean ε₂, smoothed by 0.1 eV, has 6 peaks, of which the lowest in energy and the most prominent are 1.2 at 6.4 eV, 1.2 at 7.1 eV, 0.66 at 7.9 eV and 2.1 at 11.4 eV."]}, "run_times": {"this_property": ["HSE06 single point with band energies (64 atoms, 8 k-points, bands at 4 k-points): 36 s on 32 vCPUs (AMD EPYC).", "r²SCAN+rVV10 single point with independent-particle optics (64 atoms, 3×3×3 k-mesh, 306 bands, k·p interpolation between the k-points): 59 s on 16 vCPUs (AMD EPYC).", "r²SCAN+rVV10 single point with independent-particle optics (64 atoms, 3×3×3 k-mesh, 1 k-point for the optics, 111 empty bands): 35 s on 16 vCPUs (AMD EPYC).", "Together these used 44 vCPU-minutes."]}}